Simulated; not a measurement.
{"formula": "Na2ScTiS4", "space_group": "P2/m", "property": "relaxed structure and formation energy", "method": {"name": "r²SCAN", "program": "dft", "known_error": "On compounds other than oxides and halides in our tests, it missed measured formation enthalpies by 0.06 eV per atom and volumes by 1.6% on average. Its competing phases and elements may have used any of our builds. Put on one zero, their energies agreed within 0.13 meV per atom in nine of ten, but about one magnetic run in fifty ended in another state."}, "notes": ["A learned potential took the relaxation's first steps, and DFT finished it. No distortion of lower symmetry was looked for, except any that an order of spins or orbitals brings, so the crystal may be unstable against one.", "The hull is built from a list of measured and predicted phases of these elements, in the same method. Most of those were relaxed by a learned potential and then loosely by DFT, which in a few left the potential's cell as it was.", "In our tests the cohesive energies of 22 transition metals missed by 0.4 eV per atom on average, and a compound carries its elements' errors in proportion.", "A label such as Na1 counts that element's sites, in the structure's order.", "The formation energy is relative to bcc Na, hcp Sc (ferromagnetic in r²SCAN, unlike the real metal; the moments lower that metal by about 40 meV per Sc atom), ω-Ti (lower in r²SCAN than its usual form) and orthorhombic S₈.", "Our list of phases has no other structure of this formula, so none was compared.", "Its gap is called direct or indirect in the zone of the magnetic cell, which is twice as large as the crystal's primitive cell and folds its bands.", "r²SCAN can choose the wrong magnetic order, or give one to a crystal that really has none."], "caution": "Some of these results are doubtful; see the notes after them.", "structure": {"cell": {"a": 6.4, "b": 3.691, "c": 6.896, "beta": 107.91}, "sites": [["Na", "1a", 0, 0, 0], ["Na", "1e", 0.5, 0.5, 0], ["Sc", "1f", 0, 0.5, 0.5], ["Ti", "1g", 0.5, 0, 0.5], ["S", "2m", 0.2454, 0, 0.7163], ["S", "2n", 0.268, 0.5, 0.2876]], "relaxed_in": "r²SCAN", "before_relaxation": {"source": "a calculated one from the Alexandria database", "space_group": "P2/m", "cell": {"a": 6.377, "b": 3.668, "c": 6.984, "beta": 107.66}, "sites": [["Na", "1a", 0, 0, 0], ["Na", "1e", 0.5, 0.5, 0], ["Sc", "1f", 0, 0.5, 0.5], ["Ti", "1g", 0.5, 0, 0.5], ["S", "2m", 0.2462, 0, 0.7157], ["S", "2n", 0.2703, 0.5, 0.288]]}}, "values": {"formation_energy_eV_per_atom": -1.791, "energy_above_hull_meV_per_atom": 17, "cohesive_energy_eV_per_atom": 4.63, "band_gap_eV": 0.21, "gap_is_direct": false, "least_direct_gap_eV": 0.45, "density_g_per_cm3": 2.86, "volume_Å3_per_atom": 19.37, "magnetic_order": "antiferromagnetic", "kind_of_order_is_decided_in_this_method": true, "net_moment_μB_per_formula_unit": 0.0, "dimensions_of_bonding": 3, "is_polar": false, "nearest_neighbours_Å": {"Ti–S": 2.53, "Sc–S": 2.58, "Na–S": 2.82}, "neighbours": {"Na1": "6 S at 2.86 Å [NaS₆ octahedron, angles 80 to 100°]", "Na2": "6 S at 2.82 Å [NaS₆ octahedron, angles 80 to 100°]", "Sc": "6 S at 2.58 Å [ScS₆ octahedron, angles 86 to 94°]", "Ti": "6 S at 2.53 Å [TiS₆ octahedron, angles 86 to 94°]", "S1": "1 Ti at 2.53 Å, 2 Sc at 2.58 Å and 3 Na (2 at 2.82 and 1 at 2.86 Å)", "S2": "2 Ti at 2.53 Å, 1 Sc at 2.58 Å and 3 Na (1 at 2.82 and 2 at 2.86 Å)"}, "shortest_distances_of_other_pairs_Å": {"Na–Na": 3.69, "Sc–Sc": 3.69, "Ti–Ti": 3.69, "Sc–Ti": 3.69, "Na–Sc": 3.91, "Na–Ti": 3.91}, "lowest_mixture_of_other_formulas": [{"formula": "NaScS2", "space_group": "R-3m", "share_of_atoms": 0.5, "formation_energy_eV_per_atom": -2.018, "structure_is_from": "the Materials Project"}, {"formula": "NaTiS2", "space_group": "R-3m", "share_of_atoms": 0.5, "formation_energy_eV_per_atom": -1.597, "structure_is_from": "the Materials Project"}], "energy_above_that_mixture_meV_per_atom": 17}, "notes_on_the_results": {"notes": ["Through its 6 S, Na1 shares edges with 6 Na, 4 Sc and 2 Ti, and corners with 6 Ti. Through its 6 S, Na2 shares edges with 6 Na, 2 Sc and 4 Ti, and corners with 6 Sc. Through its 6 S, Sc shares edges with 6 Na, 2 Sc and 4 Ti, and corners with 6 Na. Through its 6 S, Ti shares edges with 6 Na, 4 Sc and 2 Ti, and corners with 6 Na.", "Calculated moments can open a gap as narrow as this crystal's in one that is really a metal, as r²SCAN's do in TaSe₂, though a real gap may also be wider."]}, "run_times": {"relaxation_and_ground_state": ["The learned potential PET-MAD, first guess at the structure, which DFT may not use (8 atoms): 14 s on 4 vCPUs (Intel Xeon).", "r²SCAN single point, 3 runs (8 atoms): from 12 s (210 k-points, light settings) to 27 s (210 k-points, spin-polarised, light settings) on 4 vCPUs (Intel Xeon), summing to 58 s.", "r²SCAN single point, 20 runs (spin-polarised): from 7 s (8 atoms, 252 k-points, light settings) to 52 s (32 atoms, 63 k-points, light settings) on 16 vCPUs, summing to 6.5 min.", "r²SCAN relaxation, 3 runs (spin-polarised, 5 steps): from 15 s (8 atoms, 240 k-points) to 43 s (32 atoms, 32 k-points) on 16 vCPUs (Intel Xeon), summing to 82 s.", "r²SCAN relaxation (32 atoms, 32 k-points, spin-polarised, 5 steps): 8.1 min on 16 vCPUs (Intel Xeon).", "r²SCAN single point, 2 runs (32 atoms, 60 k-points, spin-polarised): 2.9 to 3.1 min each on 16 vCPUs (Intel Xeon).", "r²SCAN single point with band energies, 3 runs (16 atoms, 120 k-points, spin-polarised): from 25 s (bands at 15 k-points) to 64 s (bands at 143 k-points) on 16 vCPUs (Intel Xeon), summing to 2.0 min.", "Together these used 6.5 vCPU-hours."]}}